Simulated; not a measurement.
{"formula": "C8H12FeK2N12", "space_group": "R-3", "property": "relaxed structure and formation energy", "method": {"name": "r²SCAN+rVV10", "program": "dft", "known_error": "On molecular and organic crystals with hydrogen in our tests, none with a Hubbard U, it put 14 formation energies 0.1 eV per atom below their measured enthalpies, and made volumes 5% too small, on average. Its competing phases and elements may have used one too. Put on one zero, their energies agreed within 0.13 meV per atom in nine of ten, but about one magnetic run in fifty ended in another state."}, "notes": ["A learned potential took the relaxation's first steps, and DFT finished it. No distortion of lower symmetry was looked for, except any that an order of spins or orbitals brings, so the crystal may be unstable against one.", "The hull is built from a list of measured and predicted phases of these elements, in the same method. Most of those were relaxed by a learned potential and then loosely by DFT, which in a few left the potential's cell as it was.", "In our tests the cohesive energies of 22 transition metals missed by 0.4 eV per atom on average, and a compound carries its elements' errors in proportion.", "The formation energy leaves out zero-point energy, which matters with so much hydrogen, and in our tests those of compounds rich in N–H bonds lay 0.06 to 0.19 eV per atom below their measured enthalpies.", "An organic compound can lie far above the hull and still keep, since its bonds change only over high barriers.", "The groups are judged by their atoms' distances, and leave out bonds to metals.", "A label such as C1 counts that element's sites, in the structure's order.", "Our list of phases has no other structure of this formula, so none was compared.", "The gap in r²SCAN+rVV10 is typically 20 to 30% too narrow, by our tests."], "values": {"formation_energy_eV_per_atom": -0.231, "energy_above_hull_meV_per_atom": 56, "cohesive_energy_eV_per_atom": 4.63, "band_gap_eV": 4.5, "gap_is_direct": true, "least_direct_gap_eV": 4.5, "density_g_per_cm3": 1.65, "volume_Å3_per_atom": 11.76, "magnetic_order": "none", "covalent_groups_of_non_metals_per_formula_unit": {"CH6N3": 2, "CN": 6}, "dimensions_of_bonding": 3, "is_polar": false, "nearest_neighbours_Å": {"N–H": 1.01, "C–N": 1.17, "Fe–C": 1.89, "K–N": 2.78}, "neighbours": {"K": "6 N (3 at 2.78 and 3 at 3.17 Å) and 3 C at 3.08 Å", "Fe": "6 C at 1.89 Å [FeC₆ octahedron]", "C1": "3 N at 1.33 Å", "C2": "1 N at 1.17 Å, 1 Fe at 1.89 Å (N–C–Fe 178°) and 1 K at 3.08 Å", "N1": "1 C at 1.17 Å and 2 K at 2.78 and 3.17 Å", "N2": "2 H at 1.01 and 1.02 Å (119° apart) and 1 C at 1.33 Å", "H1": "1 N at 1.02 Å, facing 1 N at 1.96 Å (N–H···N 166°)", "H2": "1 N at 1.01 Å, facing 1 N at 2.68 Å (N–H···N 133°)"}, "shortest_distances_of_other_pairs_Å": {"K–Fe": 3.75}, "lowest_mixture_of_other_formulas": [{"formula": "C3H6N6", "space_group": "P2_1/c", "share_of_atoms": 0.536, "formation_energy_eV_per_atom": -0.23}, {"formula": "NH3", "space_group": "P2_13", "share_of_atoms": 0.171, "formation_energy_eV_per_atom": -0.365, "structure_is_from": "the Materials Project"}, {"formula": "K2CN2", "space_group": "C2/m", "share_of_atoms": 0.143, "formation_energy_eV_per_atom": -0.634, "structure_is_from": "the Materials Project"}, {"formula": "C", "share_of_atoms": 0.093}, {"formula": "FeN", "space_group": "F-43m", "share_of_atoms": 0.057, "formation_energy_eV_per_atom": -0.187, "structure_is_from": "the Materials Project"}], "energy_above_that_mixture_meV_per_atom": 56}, "structure": {"cell": {"a": 8.243, "c": 20.991}, "sites": [["K", "6c", 0, 0, 0.1787], ["Fe", "3a", 0, 0, 0], ["C", "6c", 0, 0, 0.4119], ["C", "18f", 0.0711, 0.2125, 0.9484], ["N", "18f", 0.0083, 0.5616, 0.4183], ["N", "18f", 0.0316, 0.1749, 0.4127], ["H", "18f", 0.0501, 0.5492, 0.0782], ["H", "18f", 0.0741, 0.8, 0.5956]], "relaxed_in": "r²SCAN+rVV10", "before_relaxation": {"source": "a calculated one from the Materials Cloud three-dimensional crystals database, as copied in the data set Massive Atomic Diversity", "space_group": "R-3", "cell": {"a": 8.268, "c": 21.451}, "sites": [["K", "6c", 0, 0, 0.1811], ["Fe", "3a", 0, 0, 0], ["C", "6c", 0, 0, 0.4078], ["C", "18f", 0.07, 0.2077, 0.949], ["N", "18f", 0.0019, 0.5568, 0.4182], ["N", "18f", 0.0466, 0.1794, 0.4083], ["H", "18f", 0.0512, 0.5703, 0.0767], ["H", "18f", 0.0515, 0.7827, 0.5994]]}}, "notes_on_the_results": {"notes": ["The formation energy is relative to bcc K, ferromagnetic bcc Fe, graphite, N₂ molecules and H₂ molecules.", "No moments survive from a start with parallel spins.", "The band gap is direct, at the zone-boundary point k = (0, 0.5, 1). Here k is in the reciprocal axes of the conventional cell."]}, "run_times": {"relaxation_and_ground_state": ["The learned potential PET-OMat, first guess at the structure, which DFT may not use (35 atoms): 22 s on 4 vCPUs (AMD EPYC).", "r²SCAN+rVV10 single point (35 atoms, 3×3×3 k-mesh, spin-polarised): 7 s on 16 vCPUs (AMD EPYC).", "r²SCAN+rVV10 relaxation, 2 runs (35 atoms): 9 s (98 k-points, 2 steps) and 16 s (3×3×3 k-mesh, 12 steps) on 16 vCPUs (AMD EPYC).", "r²SCAN+rVV10 single point with band energies, 3 runs (35 atoms, 3×3×3 k-mesh): from 8 s (bands at 25 k-points) to 9 s (bands at 45 k-points) on 16 vCPUs (AMD EPYC), summing to 25 s.", "Together these used 17 vCPU-minutes."]}}